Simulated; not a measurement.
{"formula": "ZrTi2Ni3PdAs4", "space_group": "Pm", "property": "band gap", "method": {"name": "HSE06, without phonons or spin–orbit coupling", "program": "dft", "known_error": "In our tests HSE06 closed several narrow gaps, of up to 0.3 eV, and an optical one of 0.75 eV. A zero can also be false where the real crystal has a lower symmetry."}, "structure": {"cell": {"a": 6.484, "b": 3.726, "c": 7.178, "beta": 90.2}, "sites": [["Zr", "1a", 0, 0, 0], ["Ti", "1a", 0.488, 0, 0.1335], ["Ti", "1b", 0.5517, 0.5, 0.5094], ["Ni", "1a", 0.4026, 0, 0.7612], ["Ni", "1b", 0.1923, 0.5, 0.2605], ["Ni", "1b", 0.6469, 0.5, 0.8795], ["Pd", "1a", 0.8966, 0, 0.3877], ["As", "1a", 0.281, 0, 0.4487], ["As", "1a", 0.7668, 0, 0.7052], ["As", "1b", 0.2848, 0.5, 0.9295], ["As", "1b", 0.765, 0.5, 0.1903]], "relaxed_in": "r²SCAN", "starting_structure": "a calculated one from the Open Quantum Materials Database"}, "values": {"band_gap_eV": 0.0}, "ground_state": {"method": "r²SCAN", "program": "dft", "energy_above_hull_meV_per_atom": 40, "band_gap_eV": 0.0, "magnetic_order": "none"}, "notes_on_the_results": {"notes": ["The valence and conduction bands overlap, by at least 0.49 eV."]}, "run_times": {"this_property": ["HSE06 single point with band energies (11 atoms, 105 k-points, bands at 13 k-points): 94 s on 16 vCPUs (Intel Xeon)."]}}